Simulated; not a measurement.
{"formula": "BaCu2O2", "space_group": "I4_1/amd", "property": "point defect", "of": {"defect": "N on O's site"}, "method": {"name": "r²SCAN supercell at one k-point, searched from several starting structures in PBEsol, corrected for its size, and set against HSE06's band edges", "program": "VASP 6.6.1, with our DFT code for the band edges and the permittivity, and pydefect 0.10.1 for the correction", "known_error": "Twenty-four acceptors' levels were 0.26 eV from measured ones on average, and mostly too deep; formation energies were 0.5 eV off for Schottky and Frenkel pairs, nearly all in halides, and a like calculation of neutral oxygen vacancies was 0.8 eV off."}, "notes": ["Charges from +1 to −1 were calculated, in a supercell of 50 atoms whose images lie 10.0 Å apart. There, at one mean-value k-point, away from Γ, VASP relaxed six defect structures with PBEsol, and then, with r²SCAN, the best at each charge that the defect held. A relaxation stops, often at its first step in the second functional, once it is predicted to gain under 4 meV more in the first or 8 meV in the second, and that gain is counted. One that runs out of steps may have up to 50 meV left. The size correction (after Kumagai and Oba) uses a static permittivity of 11.0 to 16.5 by axis.", "N₂ and O₂ are taken as no richer than at 1000 K and 1 bar, and all else is at 0 K.", "The remaining notes are on the crystal's structure and ground state.", "r²SCAN puts Cu's and Ag's filled d levels too high, so such a compound's gap is typically 0.8 to 1.5 eV too narrow, and can close."], "caution": "Some of these results are doubtful; see the notes after them.", "structure": {"origin_choice": 2, "cell": {"a": 5.729, "c": 10.033}, "sites": [["Ba", "4a", 0, 0.75, 0.125], ["Cu", "8d", 0, 0, 0.5], ["O", "8e", 0, 0.25, 0.1372]], "relaxed_in": "r²SCAN", "starting_structure": "a measured one from the Crystallography Open Database"}, "values": {"host_band_gap_eV": 2.58, "stable_charges": [0, -1], "transition_levels": [{"charges": "0/-1", "above_valence_band_eV": 1.49, "below_conduction_band_eV": 1.09}], "formation_energy_with_fermi_level_at_valence_band_top_eV": {"+1": 3.3, "0": 3.17, "-1": 4.66}, "formation_energy_with_fermi_level_in_mid_gap_eV": 3.17, "growth_for_these_energies": {"favours_the_defect": "most", "chemical_potentials_from_elements_at_0_K_eV": {"N": -1.03, "O": -1.82}, "in_equilibrium_with": ["elemental Cu", "N₂ gas at 1000 K and 1 bar", "solid Ba₂CuO₃ from the Materials Project"]}, "unpaired_electrons": {"0": 1, "-1": 0}, "capture_of_a_carrier": {"charge_before": -1, "captures": "hole", "zero_phonon_line_eV": 1.49, "relaxation_energy_eV": 0.36, "mean_phonon_energy_meV": 50, "huang_rhys_factor": 7.3, "classical_barrier_to_nonradiative_capture_eV": 0.87, "emission_peak_if_radiative_eV": 1.13, "emission_width_at_300_K_eV": 0.37}}, "ground_state": {"method": "r²SCAN", "program": "our DFT code", "energy_above_hull_meV_per_atom": 0, "magnetic_order": "none"}, "notes_on_the_results": {"notes": ["Aligned by the mean electrostatic potential, HSE06's valence-band top lies 0.84 eV below r²SCAN's, and its conduction-band bottom 0.18 eV above r²SCAN's, whose gap is 1.56 eV with the supercell's settings. Unless it is said below, a deep level stays put while those edges move, so its depth changes by that edge's shift.", "No positive state was found to be stable in the gap (though the crossing (+1/0) lies only 0.13 eV inside the valence band).", "At a charge of −1, it has 2 Cu at 1.82 Å and 1 Ba at 2.61 Å, where O had 2 Cu at 1.83 Å and 1 Ba at 2.63 Å. At a charge of 0, with one unpaired electron and 82% of the atoms' spin on one N and two Cu, it has 2 Cu at 1.79 Å and 1 Ba at 2.75 Å, where O had 2 Cu at 1.83 Å and 1 Ba at 2.63 Å.", "At a charge of −1 the defect can capture a hole from the valence-band top, which frees 1.49 eV. The atoms then move, by 1.9 amu^½ Å in mass-weighted distance, and give 0.36 eV to phonons, so the emission peaks at 1.13 eV. Of that relaxation, 0.23 eV is the correction for the cell's size, mostly for the ions' polarisation beyond it. The motion and its forces are only those within the cell. By the forces that set off that motion, the phonons' mean energy is 50 meV, and so the Huang–Rhys factor is 7.3. That makes the band 0.32 eV wide at half its height in the cold, and 0.37 eV at 300 K. The two states' parabolas cross 0.87 eV up, which is the classical barrier to capture without light. Any error in HSE06's gap passes into these energies. Stiff modes rule the phonons' mean energy, so the Huang–Rhys factor is a lower bound. In our tests in GaN, this method's emission peaks were 0.15 to 0.9 eV too low.", "At a charge of +1, where it isn't stable, the last carriers may be the band's own, which only so small a cell holds near the defect. Only the nearest neighbours are listed, so longer bonds may be left out. HSE06 often makes so wide a gap too narrow, by a few tenths of an eV or, in the widest, by over 2 eV, so levels may lie further from one edge or both than is given, and one just inside the true gap may be missed. The edges' error also passes into the formation energies of charged states, and of those with a shallow or localised carrier."]}, "run_times": {"this_property": ["Our DFT code, r²SCAN single point (10 atoms, 75 k-points): 9 s on 4 vCPUs (Intel Xeon Platinum 8259CL).", "Our DFT code, HSE06 single point (10 atoms, 75 k-points): 19 s on 16 vCPUs (AMD EPYC).", "Our DFT code, r²SCAN single point with band energies (10 atoms, 5×5×5 k-mesh, bands at 4 k-points): 8 s on 4 vCPUs (AMD EPYC).", "Our DFT code, r²SCAN DFPT Γ-point phonons, permittivity and Born charges with their ground state (10 atoms, 5×5×5 k-mesh, 5×5×5 k-mesh for the density and further k-points of its own for the field's response): 31 s on 16 vCPUs (AMD EPYC).", "pydefect, finite-size charge corrections, 12 runs: 2 to 4 s each on 4 vCPUs (AMD EPYC), summing to 32 s.", "Its runs, timed or not, include those on the perfect crystal, and any on an element, but not those behind its hull of competing phases."]}}